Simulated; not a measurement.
{"formula": "Zn2Sn2AsP3", "space_group": "C2", "property": "point defect", "of": {"defect": "Zn vacancy"}, "method": {"name": "HSE06 supercell at one k-point, with the atoms held where r²SCAN left them after a search in PBEsol, and corrected for its size", "program": "VASP 6.6.1, with our DFT code for the band gap and the permittivities, and pydefect 0.10.1 for the correction"}, "notes": ["Charges from +2 to −2 were calculated, in a supercell of 48 atoms whose images lie 10.7 Å apart. There, at one mean-value k-point, away from Γ, VASP relaxed 29 defect structures with PBEsol, and then, with r²SCAN, the best at each charge that the defect held. A relaxation stops, often at its first step in the second functional, once it is predicted to gain under 4 meV more in the first or 8 meV in the second, and that gain is counted. One that runs out of steps may have up to 50 meV left. The size correction (after Kumagai and Oba) uses a static permittivity of 13.2 to 13.7 by axis.", "At a charge of 0 or above, the vacancy's holes can bond the anions around it in many ways. So further starting structures brought those anions together, or moved one towards the empty site. The most promising new structures, if any, were also relaxed in r²SCAN, and count where it finds them clearly lower. A still lower one isn't ruled out."], "caution": "Some of these results are doubtful; see the notes after them.", "values": {"host_band_gap_eV": 1.39, "stable_charges": null, "transition_levels": [{"charges": "+2/+1", "above_valence_band_eV": 0.44, "below_conduction_band_eV": 0.96}, {"charges": "+1/-2", "above_valence_band_eV": null, "below_conduction_band_eV": null}]}, "structure": {"cell": {"a": 12.781, "b": 5.695, "c": 5.71, "beta": 116.55}, "sites": [["Zn", "4c", 0.1293, 0, 0.8695], ["Sn", "4c", 0.1256, 0.512, 0.379], ["As", "2a", 0, 0.229, 0], ["P", "2b", 0, 0.7797, 0.5], ["P", "4c", 0.2501, 0.2582, 0.7693]], "relaxed_in": "r²SCAN", "starting_structure": "a calculated one from the Open Quantum Materials Database"}, "ground_state": {"method": "r²SCAN", "program": "our DFT code", "energy_above_hull_meV_per_atom": 3, "magnetic_order": "none"}, "notes_on_the_results": {"notes": ["VASP then ran HSE06 on four of the defect's structures and on the perfect cell, with the atoms held. Those are the states that were stable in r²SCAN or might become so, and the hybrid hasn't tested any other charge. The valence-band top is the perfect cell's highest level, moved by r²SCAN's step from its k-point to the true top, and the gap of 1.4 eV is HSE06's by our DFT code. These values leave out spin–orbit coupling, which narrows the ground state's gap by 0.04 eV.", "The study in r²SCAN has these doubts. The closed shell at a charge of 0 came out unstable beside a stable open one, from whose structure it wasn't started. So a lower form or spin of it may have been missed, and its energy and levels aren't settled. That charge may be the lowest in mid-gap, so the energy there isn't settled. The hybrid ran only on its structures, so a level beside a charge of 0 isn't settled here either.", "As the Fermi level rises through the gap, the defect's charge seems to go from +2 to +1, then −2. (+2/+1) lies 0.44 eV above the valence-band top and 0.96 eV below the conduction-band bottom. (+1/−2) isn't settled, and came out 0.54 eV above the valence-band top and 0.85 eV below the conduction-band bottom. It takes more than one electron at once (negative U), and there the charge 0 lies 0.06 eV higher and −1 lies 0.45 eV higher by a hydrogen-like estimate.", "Counting from the valence-band top, the study from r²SCAN's energies, in the same gap, has (+2/+1) at 0.39 eV; (+1/−2) at 0.52 eV. Not all of that study's levels are settled.", "At a charge of −2, its 3 nearest P (at first 2.38 Å away) move about 0.15 Å inwards, and its nearest As (at first 2.47 Å away) moves about 0.25 Å inwards. At a charge of +1, with one unpaired electron and 63% of the atoms' spin on two Sn and two P, one As atom nearby moves 2.3 Å, into the empty site, and then has 3 P at 2.42 to 2.44 Å. At a charge of +2, one As atom nearby moves 2.2 Å, into the empty site, and then has 3 P at 2.40 Å.", "At a charge of +1 and +2 it has in effect become As on Zn's site beside a vacancy of As. No barrier to that change was calculated, so a plain vacancy may persist, with other levels. Only the nearest neighbours are listed, so longer bonds may be left out.", "The remaining notes are on the crystal's structure and ground state.", "At its size, the gap in r²SCAN is typically 20 to 40% too narrow, by our tests, and can be under half the real one."], "on_the_method": {"known_error": "This sort of defect wasn't checked systematically, but donors' levels deeper than 0.1 eV were 0.3 eV from measured ones on average, and anion vacancies' 0.5 eV."}}, "run_times": {"this_property": ["Our DFT code, r²SCAN single point (8 atoms, 48 k-points): 13 s on 4 vCPUs (Intel Xeon Platinum 8488C).", "Our DFT code, HSE06 single point with band energies (8 atoms, 75 k-points, bands at 3 k-points): 86 s on 16 vCPUs (Intel Xeon).", "Our DFT code, r²SCAN single point with band energies (8 atoms, 5×5×5 k-mesh, bands at 4 k-points): 14 s on 4 vCPUs (Intel Xeon).", "Our DFT code, r²SCAN DFPT Γ-point phonons, permittivity and Born charges with their ground state (8 atoms, 128 k-points, 9×9×9 k-mesh for the density and further k-points of its own for the field's response): 2.2 min on 16 vCPUs (AMD EPYC).", "pydefect, finite-size charge corrections, 22 runs: 2 to 4 s each on 4 vCPUs, summing to 48 s.", "Its runs, timed or not, include those on the perfect crystal, and the semilocal search for the defect's structures."]}}